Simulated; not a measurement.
{"formula": "Y2MgIr3Si4", "space_group": "P-4m2", "property": "optical response and colour of a metal", "method": {"name": "r²SCAN", "program": "dft", "known_error": "In our tests on 21 metals, its reflectance near 633 nm missed the measured one by 4 percentage points in the median, but by 19 to 28 in copper, TiN and AuAl₂, and in an earlier test by 38 in VN."}, "notes": ["The spectrum is that of independent particles, without local fields or spin–orbit coupling. The free electrons' damping isn't calculated, but taken as 0.1 eV. The transitions between bands are smeared by 0.1 eV, and their lifetimes, which would smooth peaks and dips, are left out.", "A reflectance is a flat surface's at normal incidence, and the colour is that of its mirror reflection in daylight. They and ε are means over polarisations. The film is free-standing and has that mean ε, and the sunlight is AM1.5G. The sphere is far smaller than the wavelength, and a value for a range is a mean over photon energy.", "The lowest plasmon is taken as the first energy at which ε₁ rises through zero with an ε₂ under 2, or under 5 if that zero is sharp. The strongest peak of energy loss can lie far higher. Over 8 eV ε₁ often grazes zero, so the plasmon can be many eV wide, and another zero could have counted. Its energy hasn't been tested against measurement."], "values": {"unscreened_plasma_energy_of_free_electrons_eV": 4.36, "least_unscreened_plasma_energy_over_polarisations_eV": 2.8, "polarisation_of_plasmon_and_onset": "across c", "lowest_plasmon_eV": 18.22, "interband_onset_eV": null, "reflectance_percent": {"450 nm": 38, "550 nm": 48, "633 nm": 54, "650 nm": 55}, "permittivity_at_633_nm": {"ε1": -4.6, "ε2": 13}, "interband_ε2": {"0.5 eV": 72, "0.75 eV": 48, "1 eV": 38, "1.25 eV": 25, "1.5 eV": 21, "2 eV": 13, "3 eV": 8.9, "5 eV": 8.0}, "plasmonic_quality_−ε1/ε2_at_633_nm": 0.35, "colour_CIELAB": {"L*": 75, "a*": 2, "b*": 11, "C*": 11}, "sunlight_absorbed_by_an_opaque_piece_percent": 41, "daylight_through_a_10_nm_film_percent": 37, "width_of_hyperbolic_range_eV": 0.0, "absorption_of_a_small_sphere_in_water_um2_per_um3": {"400 to 700 nm": 23, "700 to 1350 nm": 5.8}, "mean_interband_ε2_from_800_to_2500_nm": 38}, "structure": {"cell": {"a": 4.109, "c": 10.194}, "sites": [["Y", "2g", 0, 0.5, 0.2603], ["Mg", "1a", 0, 0, 0], ["Ir", "1b", 0.5, 0.5, 0], ["Ir", "2g", 0, 0.5, 0.6221], ["Si", "1c", 0.5, 0.5, 0.5], ["Si", "1d", 0, 0, 0.5], ["Si", "2g", 0, 0.5, 0.8529]], "relaxed_in": "r²SCAN", "starting_structure": "a calculated one from the Alexandria database"}, "ground_state": {"method": "r²SCAN", "program": "dft", "energy_above_hull_meV_per_atom": 72, "magnetic_order": "none"}, "notes_on_the_results": {"notes": ["The free electrons' plasma energy is 4.36 eV (5.0 across c and 2.8 along c). The plasmon is given for light polarised across c, where the crystal conducts best. That polarisation's ε₁ first rises through zero at 2.63 eV, but with an ε₂ of 8.8 that is too damped to count as a plasmon. The lowest zero that is sharp, or has little loss, is the plasmon at 18.22 eV.", "For light polarised across c, the ε₂ of the transitions between bands is already over 1 at 0.3 eV, the lowest energy that is looked at, so no onset is given. A clear window, in which it stays under 1 just above the plasmon, is looked for only where the plasmon lies under 5 eV.", "At 633 nm, depending on the polarisation, it reflects 51% across c and 61% along c, a contrast of 10 points.", "The absorption of a small sphere of it in water has no strong, clear peak between 0.5 and 5 eV, but rises to 47 μm² per μm³ by 5 eV. The sphere's plasmon needs ε₁ near −3.5 and a small ε₂.", "From 5.57 eV to 6.49 eV, ε₁ is negative for one polarisation and positive for another, and that is the widest of several such stretches. But to count as hyperbolic it has to be larger in size than ε₂ in both, and no such range is 0.05 eV wide. Within that stretch it comes nearest at 6.02 eV, where ε is 1.7 + 6.6i across c and −1.9 + 7.2i along c."]}, "run_times": {"this_property": ["r²SCAN single point with independent-particle optics (10 atoms, 384 k-points, 192-point k-mesh for the optics, 130 bands, k·p interpolation between the k-points): 63 s on 4 vCPUs (AMD EPYC)."]}}